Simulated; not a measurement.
{"formula": "La", "space_group": "Im-3m", "property": "phonon-limited electrical resistivity", "method": {"name": "An attempt at harmonic phonons and their coupling to each spin's electrons by linear response in PBEsol, without spin–orbit coupling", "program": "dft", "known_error": "It leaves out magnons and disorder of the spins, and in our tests it gave 0.24 to 0.79 times the measured resistivities of seven magnets that are ordered at 300 K, and Fe's current a polarisation of 21%, against 77% measured in a film (arXiv:2412.20531)."}, "notes": ["It's in PBEsol since we don't run r²SCAN's linear response on magnets."], "caution": "Some of these results are doubtful; see the notes after them.", "structure": {"cell": {"a": 4.246}, "sites": [["La", "2a", 0, 0, 0]], "relaxed_in": "r²SCAN", "starting_structure": "a calculated one from the Materials Project"}, "values": {"resistivity_300K_microohm_cm": null}, "ground_state": {"method": "r²SCAN", "program": "dft", "energy_above_hull_meV_per_atom": 102, "magnetic_order": "ferromagnetic"}, "notes_on_the_results": {"notes": ["No value is given. PBEsol loses or turns 59% of its moments, so the response would be of another state than the ground state's. Either state may be the real one.", "Its moments change by 100% with the smearing and k-points of the linear response, so they are too fragile for it.", "The run wasn't on the structure given, but on the one to which it relaxes again in PBEsol.", "The remaining notes are on the crystal's structure and ground state.", "Another structure of this formula, a measured one (COD 9008525) in space group P6_3/mmc, lies 102 meV per atom below the crystal.", "DFT often gives a metal weak moments that the real one lacks, so this one's may not be real."]}, "run_times": {"this_property": ["PBEsol single point (1 atom, 6×6×6 k-mesh, spin-polarised): 4 s on 4 vCPUs (AMD EPYC).", "PBEsol relaxation, 3 runs (1 atom): from 6 s (19×19×19 k-mesh, 4 steps) to 16 s (19×19×19 k-mesh, spin-polarised, 4 steps) on 4 vCPUs (AMD EPYC), summing to 30 s.", "PBEsol DFPT electron–phonon coupling with its ground state and Boltzmann resistivity, stopped early after an imaginary phonon (1 atom, 12×12×12 k-mesh, 4×4×4 q-mesh, spin-polarised): 24 s on 16 vCPUs (AMD EPYC).", "Together these used 8.7 vCPU-minutes."]}}